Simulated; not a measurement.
{"material": "amorphous Ca₀.₆Be₀.₄O₁ on GaN", "family": "amorphous insulators on GaN and silicon carbide", "design": {"channel": "GaN", "host": "Ca", "guest": "Be", "share": 0.4, "nitrogen": 0}, "what": "one periodic stack of amorphous Ca₀.₆Be₀.₄O₁ and GaN(0001), with two interfaces", "formula": "Be26Ca39Ga120H18N120O74", "method": "Quenched from the melt with the learned potential PET-MAD, and partly relaxed in r²SCAN with the channel's inner planes held. The barriers use this stack's line-up, HSE06 edges for the channel, and dielectric-dependent PBE0 edges for the vibrating glass. The channel is two mirrored halves, whose backs are capped with hydrogen and face each other across a gap.", "check_against_measurements": {"summary": "Barriers for holes were compared with 18 photoemission values from three groups, mostly of simple oxides on GaN. A change of insulator within one group's values was 0.63 eV off, against 1.03 eV for predicting no change, but among the metal oxides alone it was hardly better than predicting no change. Barriers for electrons failed the same check (1.6 eV off, no better than no change), and oxynitrides, the interface's own dipole and the other properties are unchecked.", "properties": {"barrier for holes": {"bar": "missed, with an error in a change of 0.63 eV, where 0.5 was allowed and predicting no change gives 1.03", "least_change_taken_as_resolved": "0.65 eV"}}, "failed": {"barrier for electrons": "an error in a change of 1.63 eV, against a bar of 0.50 and 1.60 for predicting no change"}}, "known_limit": "Against 12 measured cases on GaN and SiC, ten of this method's conduction edges were within about 0.8 eV, as often high as low. MgO's was about 3 eV too low, and that of an oxide of Al and Ti 1.5 eV too high. So a change in the barrier for electrons between insulators was no better than predicting none.", "caveats": ["By our own rule, a cell is partly crystallised if its cations' strongest Bragg peak is over half a perfect crystal's. Glassy ones have 0.15 to 0.4 of it, and some lie between.", "The hybrid's gaps of these glasses can miss those of real films by about 2 eV either way. Silica's is 9.9 eV against a measured 8.9 (Afanas'ev and Stesmans, 2000), and MgO's barriers on GaN are 2.3 eV for holes and 0.1 for electrons, against a measured 1.2 and 2.8 (Supardan and colleagues, 2019)."], "quench_ps": 13.8, "partly_crystallised": false, "strongest_bragg_peak_of_the_cations": 0.192, "barriers_ev": {"electrons": 1.529, "holes": 1.073}, "r2scan_gap_at_one_k_point_ev": 1.349, "largest_force_left_ev_angstrom": 0.101, "structure_from_learned_potential": {"lattice_angstrom": [[9.567, 5.524, 0.0], [-9.567, 5.524, 0.0], [0.0, 0.0, 52.853]], "sites_fractional": [["Ga", 0.0015, 0.5045, 0.5312], ["Ga", 0.1735, 0.8392, 0.5296], ["Ga", 0.0025, 0.0121, 0.5295], ["Ga", 0.171, 0.3356, 0.5315], ["Ga", 0.3315, 0.663, 0.5314], ["Ga", 0.3378, 0.1657, 0.5311], ["Ga", 0.4976, 0.499, 0.5316], ["Ga", 0.6675, 0.8346, 0.5315], ["Ga", 0.4993, 0.0012, 0.5296], ["Ga", 0.6727, 0.3434, 0.5323], ["Ga", 0.8401, 0.6743, 0.5285], ["Ga", 0.8302, 0.1691, 0.5341], ["N", 0.1679, 0.668, 0.5188], ["N", 0.3363, 0.0029, 0.5168], ["N", 0.174, 0.1731, 0.5184], ["N", 0.3337, 0.4999, 0.5183], ["N", 0.499, 0.8315, 0.5191], ["N", 0.5038, 0.336, 0.5196], ["N", 0.6665, 0.6667, 0.5192], ["N", 0.831, 0.0046, 0.5191], ["N", 0.6683, 0.1732, 0.5199], ["N", 0.8369, 0.5038, 0.5179], ["N", 0.0063, 0.8445, 0.5184], ["N", 0.0011, 0.3345, 0.5207], ["Ga", 0.1669, 0.6665, 0.4818], ["Ga", 0.3338, 0.0007, 0.4809], ["Ga", 0.1684, 0.168, 0.4817], ["Ga", 0.3333, 0.4998, 0.4817], ["Ga", 0.4997, 0.8326, 0.482], ["Ga", 0.5008, 0.3336, 0.4823], ["Ga", 0.6659, 0.6664, 0.482], ["Ga", 0.8324, 0.0008, 0.4821], ["Ga", 0.6675, 0.1681, 0.4825], ["Ga", 0.8335, 0.4996, 0.4815], ["Ga", 0.0014, 0.8353, 0.4814], ["Ga", 0.9999, 0.3329, 0.4827], ["N", 0.0, 0.5, 0.4696], ["N", 0.1667, 0.8333, 0.4696], ["N", 0.0, 0.0, 0.4696], ["N", 0.1667, 0.3333, 0.4696], ["N", 0.3333, 0.6667, 0.4696], ["N", 0.3333, 0.1667, 0.4696], ["N", 0.5, 0.5, 0.4696], ["N", 0.6667, 0.8333, 0.4696], ["N", 0.5, 0.0, 0.4696], ["N", 0.6667, 0.3333, 0.4696], ["N", 0.8333, 0.6667, 0.4696], ["N", 0.8333, 0.1667, 0.4696], ["Ga", 0.0, 0.5, 0.4326], ["Ga", 0.1667, 0.8333, 0.4326], ["Ga", 0.0, 0.0, 0.4326], ["Ga", 0.1667, 0.3333, 0.4326], ["Ga", 0.3333, 0.6667, 0.4326], ["Ga", 0.3333, 0.1667, 0.4326], ["Ga", 0.5, 0.5, 0.4326], ["Ga", 0.6667, 0.8333, 0.4326], ["Ga", 0.5, 0.0, 0.4326], ["Ga", 0.6667, 0.3333, 0.4326], ["Ga", 0.8333, 0.6667, 0.4326], ["Ga", 0.8333, 0.1667, 0.4326], ["N", 0.1667, 0.6667, 0.4205], ["N", 0.3333, 1.0, 0.4205], ["N", 0.1667, 0.1667, 0.4205], ["N", 0.3333, 0.5, 0.4205], ["N", 0.5, 0.8333, 0.4205], ["N", 0.5, 0.3333, 0.4205], ["N", 0.6667, 0.6667, 0.4205], ["N", 0.8333, 1.0, 0.4205], ["N", 0.6667, 0.1667, 0.4205], ["N", 0.8333, 0.5, 0.4205], ["N", 0.0, 0.8333, 0.4205], ["N", 1.0, 0.3333, 0.4205], ["Ga", 0.1667, 0.6667, 0.3834], ["Ga", 0.3333, 1.0, 0.3834], ["Ga", 0.1667, 0.1667, 0.3834], ["Ga", 0.3333, 0.5, 0.3834], ["Ga", 0.5, 0.8333, 0.3834], ["Ga", 0.5, 0.3333, 0.3834], ["Ga", 0.6667, 0.6667, 0.3834], ["Ga", 0.8333, 1.0, 0.3834], ["Ga", 0.6667, 0.1667, 0.3834], ["Ga", 0.8333, 0.5, 0.3834], ["Ga", 0.0, 0.8333, 0.3834], ["Ga", 1.0, 0.3333, 0.3834], ["N", 0.0, 0.5, 0.3713], ["N", 0.1667, 0.8333, 0.3713], ["N", 0.0, 0.0, 0.3713], ["N", 0.1667, 0.3333, 0.3713], ["N", 0.3333, 0.6667, 0.3713], ["N", 0.3333, 0.1667, 0.3713], ["N", 0.5, 0.5, 0.3713], ["N", 0.6667, 0.8333, 0.3713], ["N", 0.5, 0.0, 0.3713], ["N", 0.6667, 0.3333, 0.3713], ["N", 0.8333, 0.6667, 0.3713], ["N", 0.8333, 0.1667, 0.3713], ["Ga", 0.0, 0.5, 0.3343], ["Ga", 0.1667, 0.8333, 0.3343], ["Ga", 0.0, 0.0, 0.3343], ["Ga", 0.1667, 0.3333, 0.3343], ["Ga", 0.3333, 0.6667, 0.3343], ["Ga", 0.3333, 0.1667, 0.3343], ["Ga", 0.5, 0.5, 0.3343], ["Ga", 0.6667, 0.8333, 0.3343], ["Ga", 0.5, 0.0, 0.3343], ["Ga", 0.6667, 0.3333, 0.3343], ["Ga", 0.8333, 0.6667, 0.3343], ["Ga", 0.8333, 0.1667, 0.3343], ["N", 0.1667, 0.6667, 0.3222], ["N", 0.3333, 1.0, 0.3222], ["N", 0.1667, 0.1667, 0.3222], ["N", 0.3333, 0.5, 0.3222], ["N", 0.5, 0.8333, 0.3222], ["N", 0.5, 0.3333, 0.3222], ["N", 0.6667, 0.6667, 0.3222], ["N", 0.8333, 1.0, 0.3222], ["N", 0.6667, 0.1667, 0.3222], ["N", 0.8333, 0.5, 0.3222], ["N", 0.0, 0.8333, 0.3222], ["N", 1.0, 0.3333, 0.3222], ["H", 0.3333, 1.0, 0.3029], ["H", 0.1667, 0.1667, 0.3029], ["H", 0.3333, 0.5, 0.3029], ["H", 0.5, 0.8333, 0.3029], ["H", 0.6667, 0.6667, 0.3029], ["H", 0.6667, 0.1667, 0.3029], ["H", 0.8333, 0.5, 0.3029], ["H", 0.0, 0.8333, 0.3029], ["H", 1.0, 0.3333, 0.3029], ["Ga", 0.9963, 0.493, 0.9993], ["Ga", 0.1676, 0.8388, 0.9998], ["Ga", 0.9988, 0.9975, 0.9989], ["Ga", 0.1671, 0.3309, 1.0], ["Ga", 0.3316, 0.6643, 0.9989], ["Ga", 0.3302, 0.1614, 0.9999], ["Ga", 0.4986, 0.4973, 0.9987], ["Ga", 0.6676, 0.8368, 0.999], ["Ga", 0.5031, 0.0004, 0.9997], ["Ga", 0.6656, 0.3326, 0.0091], ["Ga", 0.8371, 0.6646, 0.999], ["Ga", 0.8351, 0.1633, 0.0026], ["N", 0.1625, 0.6657, 0.0108], ["N", 0.3381, 0.0018, 0.0124], ["N", 0.1665, 0.1639, 0.0123], ["N", 0.334, 0.4988, 0.012], ["N", 0.4979, 0.8317, 0.0121], ["N", 0.4967, 0.3309, 0.0124], ["N", 0.6673, 0.6648, 0.0099], ["N", 0.8338, 0.9963, 0.0132], ["N", 0.6671, 0.166, 0.0137], ["N", 0.834, 0.4988, 0.0133], ["N", 0.9988, 0.8315, 0.0123], ["N", 0.0027, 0.3326, 0.0125], ["Ga", 0.1669, 0.6672, 0.0482], ["Ga", 0.3341, 0.0002, 0.0491], ["Ga", 0.1658, 0.1659, 0.0489], ["Ga", 0.3333, 0.5003, 0.0487], ["Ga", 0.4997, 0.8326, 0.0487], ["Ga", 0.4966, 0.3332, 0.05], ["Ga", 0.6669, 0.6669, 0.048], ["Ga", 0.8336, 0.9983, 0.0494], ["Ga", 0.6663, 0.1639, 0.0506], ["Ga", 0.8365, 0.5029, 0.0503], ["Ga", 0.0002, 0.8338, 0.0488], ["Ga", 0.0013, 0.3339, 0.0493], ["N", 0.0, 0.5, 0.0612], ["N", 0.1667, 0.8333, 0.0612], ["N", 0.0, 0.0, 0.0612], ["N", 0.1667, 0.3333, 0.0612], ["N", 0.3333, 0.6667, 0.0612], ["N", 0.3333, 0.1667, 0.0612], ["N", 0.5, 0.5, 0.0612], ["N", 0.6667, 0.8333, 0.0612], ["N", 0.5, 0.0, 0.0612], ["N", 0.6667, 0.3333, 0.0612], ["N", 0.8333, 0.6667, 0.0612], ["N", 0.8333, 0.1667, 0.0612], ["Ga", 0.0, 0.5, 0.0983], ["Ga", 0.1667, 0.8333, 0.0983], ["Ga", 0.0, 0.0, 0.0983], ["Ga", 0.1667, 0.3333, 0.0983], ["Ga", 0.3333, 0.6667, 0.0983], ["Ga", 0.3333, 0.1667, 0.0983], ["Ga", 0.5, 0.5, 0.0983], ["Ga", 0.6667, 0.8333, 0.0983], ["Ga", 0.5, 0.0, 0.0983], ["Ga", 0.6667, 0.3333, 0.0983], ["Ga", 0.8333, 0.6667, 0.0983], ["Ga", 0.8333, 0.1667, 0.0983], ["N", 0.1667, 0.6667, 0.1104], ["N", 0.3333, 1.0, 0.1104], ["N", 0.1667, 0.1667, 0.1104], ["N", 0.3333, 0.5, 0.1104], ["N", 0.5, 0.8333, 0.1104], ["N", 0.5, 0.3333, 0.1104], ["N", 0.6667, 0.6667, 0.1104], ["N", 0.8333, 1.0, 0.1104], ["N", 0.6667, 0.1667, 0.1104], ["N", 0.8333, 0.5, 0.1104], ["N", 0.0, 0.8333, 0.1104], ["N", 1.0, 0.3333, 0.1104], ["Ga", 0.1667, 0.6667, 0.1474], ["Ga", 0.3333, 1.0, 0.1474], ["Ga", 0.1667, 0.1667, 0.1474], ["Ga", 0.3333, 0.5, 0.1474], ["Ga", 0.5, 0.8333, 0.1474], ["Ga", 0.5, 0.3333, 0.1474], ["Ga", 0.6667, 0.6667, 0.1474], ["Ga", 0.8333, 1.0, 0.1474], ["Ga", 0.6667, 0.1667, 0.1474], ["Ga", 0.8333, 0.5, 0.1474], ["Ga", 0.0, 0.8333, 0.1474], ["Ga", 1.0, 0.3333, 0.1474], ["N", 0.0, 0.5, 0.1595], ["N", 0.1667, 0.8333, 0.1595], ["N", 0.0, 0.0, 0.1595], ["N", 0.1667, 0.3333, 0.1595], ["N", 0.3333, 0.6667, 0.1595], ["N", 0.3333, 0.1667, 0.1595], ["N", 0.5, 0.5, 0.1595], ["N", 0.6667, 0.8333, 0.1595], ["N", 0.5, 0.0, 0.1595], ["N", 0.6667, 0.3333, 0.1595], ["N", 0.8333, 0.6667, 0.1595], ["N", 0.8333, 0.1667, 0.1595], ["Ga", 0.0, 0.5, 0.1966], ["Ga", 0.1667, 0.8333, 0.1966], ["Ga", 0.0, 0.0, 0.1966], ["Ga", 0.1667, 0.3333, 0.1966], ["Ga", 0.3333, 0.6667, 0.1966], ["Ga", 0.3333, 0.1667, 0.1966], ["Ga", 0.5, 0.5, 0.1966], ["Ga", 0.6667, 0.8333, 0.1966], ["Ga", 0.5, 0.0, 0.1966], ["Ga", 0.6667, 0.3333, 0.1966], ["Ga", 0.8333, 0.6667, 0.1966], ["Ga", 0.8333, 0.1667, 0.1966], ["N", 0.1667, 0.6667, 0.2087], ["N", 0.3333, 1.0, 0.2087], ["N", 0.1667, 0.1667, 0.2087], ["N", 0.3333, 0.5, 0.2087], ["N", 0.5, 0.8333, 0.2087], ["N", 0.5, 0.3333, 0.2087], ["N", 0.6667, 0.6667, 0.2087], ["N", 0.8333, 1.0, 0.2087], ["N", 0.6667, 0.1667, 0.2087], ["N", 0.8333, 0.5, 0.2087], ["N", 0.0, 0.8333, 0.2087], ["N", 1.0, 0.3333, 0.2087], ["H", 0.3333, 1.0, 0.228], ["H", 0.1667, 0.1667, 0.228], ["H", 0.3333, 0.5, 0.228], ["H", 0.5, 0.8333, 0.228], ["H", 0.6667, 0.6667, 0.228], ["H", 0.6667, 0.1667, 0.228], ["H", 0.8333, 0.5, 0.228], ["H", 0.0, 0.8333, 0.228], ["H", 1.0, 0.3333, 0.228], ["O", 0.3222, 0.9177, 0.6557], ["Ca", 0.966, 0.1454, 0.9435], ["O", 0.4758, 0.9892, 0.5638], ["Ca", 0.5145, 0.6646, 0.9429], ["O", 0.09, 0.0984, 0.6547], ["Ca", 0.8481, 0.5578, 0.8993], ["Ca", 0.1984, 0.0059, 0.6335], ["O", 0.1878, 0.3332, 0.5678], ["Ca", 0.5494, 0.8132, 0.648], ["O", 0.3379, 0.1392, 0.5654], ["O", 0.7044, 0.8315, 0.8749], ["Ca", 0.1325, 0.154, 0.744], ["Ca", 0.6667, 0.4588, 0.6454], ["Be", 0.7669, 0.7713, 0.6331], ["O", 0.5999, 0.976, 0.6807], ["O", 0.3558, 0.4934, 0.9143], ["O", 0.8491, 0.699, 0.6497], ["Be", 0.951, 0.0473, 0.6406], ["Be", 0.3431, 0.1209, 0.7767], ["Be", 0.3397, 0.9964, 0.5748], ["O", 0.3681, 0.2538, 0.886], ["Ca", 0.8228, 0.0034, 0.5917], ["Ca", 0.4089, 0.3029, 0.5968], ["Ca", 0.3444, 0.8427, 0.9445], ["Ca", 0.9841, 0.8303, 0.9409], ["O", 0.0247, 0.3004, 0.9121], ["O", 0.7073, 0.0558, 0.9269], ["O", 0.1879, 0.7047, 0.7186], ["O", 0.8168, 0.176, 0.569], ["O", 0.0673, 0.2469, 0.7787], ["O", 0.1793, 0.1518, 0.6038], ["Ca", 0.3691, 0.3946, 0.6861], ["Ca", 0.4867, 0.8203, 0.586], ["O", 0.937, 0.1586, 0.6248], ["Ca", 0.461, 0.6636, 0.8842], ["Ca", 0.4608, 0.1124, 0.8933], ["O", 0.4723, 0.8066, 0.9154], ["Ca", 0.0392, 0.8859, 0.5821], ["Ca", 0.1921, 0.2659, 0.8127], ["Ca", 0.4996, 0.1369, 0.6769], ["Be", 0.1343, 0.5607, 0.8664], ["Ca", 0.3737, 0.8432, 0.6942], ["Ca", 0.2007, 0.3339, 0.8853], ["O", 0.277, 0.0041, 0.8646], ["Ca", 0.7525, 0.1084, 0.7174], ["O", 0.0311, 0.6527, 0.9279], ["O", 0.8546, 0.0995, 0.8638], ["Be", 0.3218, 0.3214, 0.9615], ["O", 0.9614, 0.5192, 0.6834], ["Ca", 0.3291, 0.0296, 0.8219], ["Be", 0.9326, 0.9069, 0.7211], ["Ca", 0.0912, 0.6395, 0.6491], ["O", 0.4486, 0.268, 0.7016], ["O", 0.429, 0.033, 0.7168], ["Ca", 0.8211, 0.2231, 0.8925], ["O", 0.6016, 0.0108, 0.8814], ["O", 0.8916, 0.8235, 0.6958], ["O", 0.2011, 0.8557, 0.5641], ["O", 0.3281, 0.1799, 0.9639], ["Ca", 0.5048, 0.4068, 0.9152], ["O", 0.3152, 0.6249, 0.5662], ["O", 0.3515, 0.5046, 0.608], ["O", 0.9623, 0.4612, 0.9649], ["Be", 0.8609, 0.8149, 0.6685], ["O", 0.356, 0.5751, 0.6538], ["O", 0.8687, 0.6822, 0.5627], ["Be", 0.7065, 0.4122, 0.5961], ["Be", 0.9582, 0.5865, 0.953], ["O", 0.1932, 0.8929, 0.9664], ["O", 0.5347, 0.0249, 0.9652], ["O", 0.7107, 0.3965, 0.5672], ["O", 0.6306, 0.9806, 0.6165], ["Be", 0.9761, 0.2749, 0.763], ["O", 0.3576, 0.9922, 0.6058], ["O", 0.0146, 0.0525, 0.564], ["Be", 0.7657, 0.7621, 0.8926], ["O", 0.3361, 0.1544, 0.7488], ["O", 0.9942, 0.9927, 0.9648], ["O", 0.9073, 0.3029, 0.7428], ["O", 0.8684, 0.6434, 0.9656], ["O", 0.6595, 0.859, 0.9649], ["Ca", 0.9854, 0.6946, 0.7097], ["O", 0.9039, 0.0284, 0.7255], ["Be", 0.3375, 0.4985, 0.5771], ["O", 0.8586, 0.8201, 0.6085], ["O", 0.6817, 0.3264, 0.9103], ["Ca", 0.071, 0.4442, 0.713], ["Be", 0.5948, 0.9498, 0.9085], ["Ca", 0.011, 0.1347, 0.69], ["Be", 0.1449, 0.1759, 0.5769], ["Be", 0.909, 0.7085, 0.6203], ["O", 0.4694, 0.4558, 0.9641], ["Ca", 0.1422, 0.8242, 0.8913], ["O", 0.4722, 0.4891, 0.5666], ["O", 0.3418, 0.75, 0.6212], ["Ca", 0.9522, 0.9764, 0.8611], ["O", 0.5989, 0.3073, 0.6127], ["O", 0.4258, 0.3816, 0.6441], ["Ca", 0.6774, 0.6527, 0.5847], ["Be", 0.2686, 0.0332, 0.9505], ["O", 0.6698, 0.6243, 0.9061], ["O", 0.8157, 0.9098, 0.6522], ["O", 0.0341, 0.6025, 0.8733], ["Ca", 0.1745, 0.3074, 0.6327], ["O", 0.9305, 0.8223, 0.8945], ["Ca", 0.1657, 0.6813, 0.5901], ["Be", 0.8549, 0.3647, 0.6777], ["Ca", 0.7539, 0.1262, 0.6506], ["O", 0.1795, 0.3141, 0.71], ["O", 0.3289, 0.1971, 0.8006], ["O", 0.6083, 0.6569, 0.6296], ["Be", 0.2694, 0.1421, 0.8671], ["Be", 0.4486, 0.5295, 0.6342], ["Ca", 0.6137, 0.1396, 0.5918], ["O", 0.0707, 0.7746, 0.6185], ["O", 0.668, 0.8286, 0.5663], ["Be", 0.7124, 0.9759, 0.8701], ["O", 0.896, 0.2525, 0.6861], ["O", 0.824, 0.5537, 0.6052], ["O", 0.8099, 0.1469, 0.969], ["Be", 0.2874, 0.5851, 0.6263], ["O", 0.7148, 0.3036, 0.6639], ["O", 0.1809, 0.3202, 0.9648], ["Be", 0.8653, 0.5471, 0.5727], ["Ca", 0.7152, 0.2542, 0.9485], ["Ca", 0.1612, 0.4833, 0.9377], ["O", 0.324, 0.6549, 0.9645], ["Ca", 0.2486, 0.9013, 0.7448], ["Be", 0.3547, 0.8946, 0.6274], ["O", 0.3267, 0.9754, 0.7838], ["Be", 0.412, 0.1641, 0.7233], ["Ca", 0.0041, 0.3478, 0.5886], ["O", 0.1603, 0.1622, 0.8522], ["O", 0.9889, 0.5168, 0.5666], ["Be", 0.6732, 0.0036, 0.9565], ["O", 0.247, 0.5312, 0.8635], ["O", 0.2855, 0.993, 0.9231], ["O", 0.119, 0.4975, 0.6221], ["O", 0.0458, 0.8942, 0.7359]]}, "structure_after_r2scan": {"lattice_angstrom": [[9.567, 5.524, 0.0], [-9.567, 5.524, 0.0], [0.0, 0.0, 52.853]], "sites_fractional": [["Ga", 0.9997, 0.5016, 0.5312], ["Ga", 0.1712, 0.8361, 0.5295], ["Ga", 0.0009, 0.0086, 0.5295], ["Ga", 0.1688, 0.332, 0.5315], ["Ga", 0.3296, 0.6596, 0.5313], ["Ga", 0.3391, 0.1623, 0.5312], ["Ga", 0.4954, 0.4958, 0.5314], ["Ga", 0.6661, 0.8307, 0.5314], ["Ga", 0.4971, 0.9956, 0.5298], ["Ga", 0.6707, 0.3407, 0.5321], ["Ga", 0.8389, 0.6712, 0.5286], ["Ga", 0.8276, 0.1655, 0.5338], ["N", 0.1664, 0.6654, 0.5188], ["N", 0.3353, 0.9989, 0.5168], ["N", 0.1737, 0.1699, 0.5187], ["N", 0.3314, 0.4965, 0.5182], ["N", 0.498, 0.8274, 0.5189], ["N", 0.5026, 0.3338, 0.5193], ["N", 0.6654, 0.6633, 0.5191], ["N", 0.8298, 0.0018, 0.519], ["N", 0.6653, 0.1696, 0.52], ["N", 0.8357, 0.5011, 0.5179], ["N", 0.0046, 0.8416, 0.5183], ["N", 0.9993, 0.3315, 0.5207], ["Ga", 0.1668, 0.6663, 0.4819], ["Ga", 0.3337, 0.0003, 0.481], ["Ga", 0.1686, 0.1678, 0.4819], ["Ga", 0.333, 0.4994, 0.4818], ["Ga", 0.4995, 0.8321, 0.4821], ["Ga", 0.5007, 0.3334, 0.4823], ["Ga", 0.6658, 0.666, 0.4821], ["Ga", 0.8322, 0.0005, 0.4822], ["Ga", 0.6669, 0.1676, 0.4826], ["Ga", 0.8334, 0.4994, 0.4815], ["Ga", 0.0012, 0.835, 0.4815], ["Ga", 0.9997, 0.3327, 0.4828], ["N", 0.0, 0.5, 0.4696], ["N", 0.1667, 0.8333, 0.4696], ["N", 0.0, 0.0, 0.4696], ["N", 0.1667, 0.3333, 0.4696], ["N", 0.3333, 0.6667, 0.4696], ["N", 0.3333, 0.1667, 0.4696], ["N", 0.5, 0.5, 0.4696], ["N", 0.6667, 0.8333, 0.4696], ["N", 0.5, 0.0, 0.4696], ["N", 0.6667, 0.3333, 0.4696], ["N", 0.8333, 0.6667, 0.4696], ["N", 0.8333, 0.1667, 0.4696], ["Ga", 0.0, 0.5, 0.4326], ["Ga", 0.1667, 0.8333, 0.4326], ["Ga", 0.0, 0.0, 0.4326], ["Ga", 0.1667, 0.3333, 0.4326], ["Ga", 0.3333, 0.6667, 0.4326], ["Ga", 0.3333, 0.1667, 0.4326], ["Ga", 0.5, 0.5, 0.4326], ["Ga", 0.6667, 0.8333, 0.4326], ["Ga", 0.5, 0.0, 0.4326], ["Ga", 0.6667, 0.3333, 0.4326], ["Ga", 0.8333, 0.6667, 0.4326], ["Ga", 0.8333, 0.1667, 0.4326], ["N", 0.1667, 0.6667, 0.4205], ["N", 0.3333, 1.0, 0.4205], ["N", 0.1667, 0.1667, 0.4205], ["N", 0.3333, 0.5, 0.4205], ["N", 0.5, 0.8333, 0.4205], ["N", 0.5, 0.3333, 0.4205], ["N", 0.6667, 0.6667, 0.4205], ["N", 0.8333, 1.0, 0.4205], ["N", 0.6667, 0.1667, 0.4205], ["N", 0.8333, 0.5, 0.4205], ["N", 0.0, 0.8333, 0.4205], ["N", 1.0, 0.3333, 0.4205], ["Ga", 0.1667, 0.6667, 0.3834], ["Ga", 0.3333, 1.0, 0.3834], ["Ga", 0.1667, 0.1667, 0.3834], ["Ga", 0.3333, 0.5, 0.3834], ["Ga", 0.5, 0.8333, 0.3834], ["Ga", 0.5, 0.3333, 0.3834], ["Ga", 0.6667, 0.6667, 0.3834], ["Ga", 0.8333, 1.0, 0.3834], ["Ga", 0.6667, 0.1667, 0.3834], ["Ga", 0.8333, 0.5, 0.3834], ["Ga", 0.0, 0.8333, 0.3834], ["Ga", 1.0, 0.3333, 0.3834], ["N", 0.0, 0.5, 0.3713], ["N", 0.1667, 0.8333, 0.3713], ["N", 0.0, 0.0, 0.3713], ["N", 0.1667, 0.3333, 0.3713], ["N", 0.3333, 0.6667, 0.3713], ["N", 0.3333, 0.1667, 0.3713], ["N", 0.5, 0.5, 0.3713], ["N", 0.6667, 0.8333, 0.3713], ["N", 0.5, 0.0, 0.3713], ["N", 0.6667, 0.3333, 0.3713], ["N", 0.8333, 0.6667, 0.3713], ["N", 0.8333, 0.1667, 0.3713], ["Ga", 0.0, 0.5, 0.3343], ["Ga", 0.1667, 0.8333, 0.3343], ["Ga", 0.0, 0.0, 0.3343], ["Ga", 0.1667, 0.3333, 0.3343], ["Ga", 0.3333, 0.6667, 0.3343], ["Ga", 0.3333, 0.1667, 0.3343], ["Ga", 0.5, 0.5, 0.3343], ["Ga", 0.6667, 0.8333, 0.3343], ["Ga", 0.5, 0.0, 0.3343], ["Ga", 0.6667, 0.3333, 0.3343], ["Ga", 0.8333, 0.6667, 0.3343], ["Ga", 0.8333, 0.1667, 0.3343], ["N", 0.1667, 0.6667, 0.3222], ["N", 0.3333, 1.0, 0.3222], ["N", 0.1667, 0.1667, 0.3222], ["N", 0.3333, 0.5, 0.3222], ["N", 0.5, 0.8333, 0.3222], ["N", 0.5, 0.3333, 0.3222], ["N", 0.6667, 0.6667, 0.3222], ["N", 0.8333, 1.0, 0.3222], ["N", 0.6667, 0.1667, 0.3222], ["N", 0.8333, 0.5, 0.3222], ["N", 0.0, 0.8333, 0.3222], ["N", 1.0, 0.3333, 0.3222], ["H", 0.3333, 1.0, 0.3029], ["H", 0.1667, 0.1667, 0.3029], ["H", 0.3333, 0.5, 0.3029], ["H", 0.5, 0.8333, 0.3029], ["H", 0.6667, 0.6667, 0.3029], ["H", 0.6667, 0.1667, 0.3029], ["H", 0.8333, 0.5, 0.3029], ["H", 0.0, 0.8333, 0.3029], ["H", 1.0, 0.3333, 0.3029], ["Ga", 0.9969, 0.4991, 0.9987], ["Ga", 0.1671, 0.8393, 0.0], ["Ga", 0.9991, 0.997, 0.9975], ["Ga", 0.1646, 0.3315, 0.0001], ["Ga", 0.3296, 0.6658, 0.9989], ["Ga", 0.3288, 0.1613, 0.9997], ["Ga", 0.4968, 0.498, 0.9983], ["Ga", 0.6685, 0.8379, 0.9985], ["Ga", 0.5041, 0.0022, 0.9997], ["Ga", 0.6658, 0.3345, 0.0091], ["Ga", 0.832, 0.6638, 0.0003], ["Ga", 0.836, 0.1658, 0.0017], ["N", 0.1629, 0.6675, 0.0112], ["N", 0.3394, 0.0039, 0.0125], ["N", 0.1644, 0.164, 0.012], ["N", 0.3323, 0.4996, 0.0117], ["N", 0.4993, 0.8329, 0.0116], ["N", 0.496, 0.332, 0.012], ["N", 0.6631, 0.6655, 0.0104], ["N", 0.8349, 0.9984, 0.0124], ["N", 0.6686, 0.168, 0.0133], ["N", 0.8343, 0.4999, 0.0136], ["N", 0.9972, 0.8322, 0.0121], ["N", 0.0015, 0.3362, 0.0119], ["Ga", 0.1666, 0.6673, 0.0484], ["Ga", 0.3343, 0.0006, 0.0491], ["Ga", 0.1651, 0.1655, 0.0487], ["Ga", 0.333, 0.5004, 0.0486], ["Ga", 0.4998, 0.8326, 0.0485], ["Ga", 0.4962, 0.3332, 0.0499], ["Ga", 0.6658, 0.667, 0.0482], ["Ga", 0.8341, 0.9986, 0.0489], ["Ga", 0.6665, 0.164, 0.0504], ["Ga", 0.8367, 0.5029, 0.0504], ["Ga", 0.0002, 0.8344, 0.0488], ["Ga", 0.001, 0.3344, 0.049], ["N", 0.0, 0.5, 0.0612], ["N", 0.1667, 0.8333, 0.0612], ["N", 0.0, 0.0, 0.0612], ["N", 0.1667, 0.3333, 0.0612], ["N", 0.3333, 0.6667, 0.0612], ["N", 0.3333, 0.1667, 0.0612], ["N", 0.5, 0.5, 0.0612], ["N", 0.6667, 0.8333, 0.0612], ["N", 0.5, 0.0, 0.0612], ["N", 0.6667, 0.3333, 0.0612], ["N", 0.8333, 0.6667, 0.0612], ["N", 0.8333, 0.1667, 0.0612], ["Ga", 0.0, 0.5, 0.0983], ["Ga", 0.1667, 0.8333, 0.0983], ["Ga", 0.0, 0.0, 0.0983], ["Ga", 0.1667, 0.3333, 0.0983], ["Ga", 0.3333, 0.6667, 0.0983], ["Ga", 0.3333, 0.1667, 0.0983], ["Ga", 0.5, 0.5, 0.0983], ["Ga", 0.6667, 0.8333, 0.0983], ["Ga", 0.5, 0.0, 0.0983], ["Ga", 0.6667, 0.3333, 0.0983], ["Ga", 0.8333, 0.6667, 0.0983], ["Ga", 0.8333, 0.1667, 0.0983], ["N", 0.1667, 0.6667, 0.1104], ["N", 0.3333, 1.0, 0.1104], ["N", 0.1667, 0.1667, 0.1104], ["N", 0.3333, 0.5, 0.1104], ["N", 0.5, 0.8333, 0.1104], ["N", 0.5, 0.3333, 0.1104], ["N", 0.6667, 0.6667, 0.1104], ["N", 0.8333, 1.0, 0.1104], ["N", 0.6667, 0.1667, 0.1104], ["N", 0.8333, 0.5, 0.1104], ["N", 0.0, 0.8333, 0.1104], ["N", 1.0, 0.3333, 0.1104], ["Ga", 0.1667, 0.6667, 0.1474], ["Ga", 0.3333, 1.0, 0.1474], ["Ga", 0.1667, 0.1667, 0.1474], ["Ga", 0.3333, 0.5, 0.1474], ["Ga", 0.5, 0.8333, 0.1474], ["Ga", 0.5, 0.3333, 0.1474], ["Ga", 0.6667, 0.6667, 0.1474], ["Ga", 0.8333, 1.0, 0.1474], ["Ga", 0.6667, 0.1667, 0.1474], ["Ga", 0.8333, 0.5, 0.1474], ["Ga", 0.0, 0.8333, 0.1474], ["Ga", 1.0, 0.3333, 0.1474], ["N", 0.0, 0.5, 0.1595], ["N", 0.1667, 0.8333, 0.1595], ["N", 0.0, 0.0, 0.1595], ["N", 0.1667, 0.3333, 0.1595], ["N", 0.3333, 0.6667, 0.1595], ["N", 0.3333, 0.1667, 0.1595], ["N", 0.5, 0.5, 0.1595], ["N", 0.6667, 0.8333, 0.1595], ["N", 0.5, 0.0, 0.1595], ["N", 0.6667, 0.3333, 0.1595], ["N", 0.8333, 0.6667, 0.1595], ["N", 0.8333, 0.1667, 0.1595], ["Ga", 0.0, 0.5, 0.1966], ["Ga", 0.1667, 0.8333, 0.1966], ["Ga", 0.0, 0.0, 0.1966], ["Ga", 0.1667, 0.3333, 0.1966], ["Ga", 0.3333, 0.6667, 0.1966], ["Ga", 0.3333, 0.1667, 0.1966], ["Ga", 0.5, 0.5, 0.1966], ["Ga", 0.6667, 0.8333, 0.1966], ["Ga", 0.5, 0.0, 0.1966], ["Ga", 0.6667, 0.3333, 0.1966], ["Ga", 0.8333, 0.6667, 0.1966], ["Ga", 0.8333, 0.1667, 0.1966], ["N", 0.1667, 0.6667, 0.2087], ["N", 0.3333, 1.0, 0.2087], ["N", 0.1667, 0.1667, 0.2087], ["N", 0.3333, 0.5, 0.2087], ["N", 0.5, 0.8333, 0.2087], ["N", 0.5, 0.3333, 0.2087], ["N", 0.6667, 0.6667, 0.2087], ["N", 0.8333, 1.0, 0.2087], ["N", 0.6667, 0.1667, 0.2087], ["N", 0.8333, 0.5, 0.2087], ["N", 0.0, 0.8333, 0.2087], ["N", 1.0, 0.3333, 0.2087], ["H", 0.3333, 1.0, 0.228], ["H", 0.1667, 0.1667, 0.228], ["H", 0.3333, 0.5, 0.228], ["H", 0.5, 0.8333, 0.228], ["H", 0.6667, 0.6667, 0.228], ["H", 0.6667, 0.1667, 0.228], ["H", 0.8333, 0.5, 0.228], ["H", 0.0, 0.8333, 0.228], ["H", 1.0, 0.3333, 0.228], ["O", 0.3227, 0.9069, 0.6555], ["Ca", 0.973, 0.1493, 0.9419], ["O", 0.4692, 0.9683, 0.5638], ["Ca", 0.4998, 0.6676, 0.9427], ["O", 0.0869, 0.0927, 0.654], ["Ca", 0.8258, 0.5606, 0.8974], ["Ca", 0.1999, 0.0001, 0.6341], ["O", 0.1801, 0.3264, 0.5679], ["Ca", 0.5349, 0.8012, 0.649], ["O", 0.356, 0.1361, 0.5649], ["O", 0.6746, 0.8341, 0.8729], ["Ca", 0.1259, 0.1921, 0.748], ["Ca", 0.6658, 0.4443, 0.6456], ["Be", 0.7588, 0.7656, 0.6336], ["O", 0.5919, 0.9631, 0.6831], ["O", 0.3451, 0.5058, 0.9135], ["O", 0.8373, 0.6935, 0.6508], ["Be", 0.9475, 0.0426, 0.6402], ["Be", 0.2913, 0.1007, 0.7748], ["Be", 0.3378, 0.9859, 0.5744], ["O", 0.3552, 0.2694, 0.8854], ["Ca", 0.8151, 0.9942, 0.5916], ["Ca", 0.4063, 0.2957, 0.5959], ["Ca", 0.347, 0.8593, 0.9452], ["Ca", 0.8625, 0.7991, 0.9403], ["O", 0.0133, 0.3091, 0.9117], ["O", 0.7091, 0.0579, 0.926], ["O", 0.1671, 0.6858, 0.7169], ["O", 0.8093, 0.1672, 0.5686], ["O", 0.0451, 0.2887, 0.7804], ["O", 0.1775, 0.1434, 0.6031], ["Ca", 0.3649, 0.3903, 0.6858], ["Ca", 0.4831, 0.8027, 0.5868], ["O", 0.9329, 0.151, 0.6236], ["Ca", 0.4378, 0.6806, 0.8837], ["Ca", 0.4401, 0.1173, 0.8919], ["O", 0.4671, 0.8152, 0.9165], ["Ca", 0.0367, 0.8824, 0.5833], ["Ca", 0.1555, 0.2818, 0.8132], ["Ca", 0.492, 0.1228, 0.6785], ["Be", 0.1176, 0.5902, 0.8666], ["Ca", 0.3601, 0.8302, 0.6956], ["Ca", 0.1896, 0.3538, 0.8846], ["O", 0.2472, 0.0146, 0.865], ["Ca", 0.7552, 0.0952, 0.7167], ["O", 0.9807, 0.6723, 0.927], ["O", 0.8228, 0.1041, 0.8607], ["Be", 0.3137, 0.3197, 0.962], ["O", 0.9487, 0.5025, 0.6807], ["Ca", 0.2467, 0.0138, 0.8205], ["Be", 0.9342, 0.8963, 0.7239], ["Ca", 0.0983, 0.6345, 0.6494], ["O", 0.4308, 0.2529, 0.7013], ["O", 0.3895, 0.0099, 0.7166], ["Ca", 0.806, 0.225, 0.892], ["O", 0.5804, 0.0167, 0.8822], ["O", 0.9194, 0.8508, 0.6948], ["O", 0.1946, 0.8514, 0.5639], ["O", 0.3162, 0.1785, 0.9641], ["Ca", 0.4918, 0.4157, 0.9153], ["O", 0.3083, 0.6168, 0.5659], ["O", 0.3462, 0.4955, 0.6076], ["O", 0.9681, 0.488, 0.9638], ["Be", 0.8653, 0.8212, 0.6684], ["O", 0.3465, 0.5627, 0.6537], ["O", 0.8669, 0.6797, 0.5628], ["Be", 0.7031, 0.4045, 0.5959], ["Be", 0.9369, 0.6019, 0.9528], ["O", 0.1937, 0.891, 0.9672], ["O", 0.5443, 0.0255, 0.9653], ["O", 0.7074, 0.3962, 0.5669], ["O", 0.6213, 0.9684, 0.6169], ["Be", 0.9486, 0.2979, 0.7632], ["O", 0.3513, 0.9804, 0.6055], ["O", 0.0092, 0.0452, 0.564], ["Be", 0.7436, 0.7792, 0.892], ["O", 0.2915, 0.1315, 0.7467], ["O", 0.9961, 0.9894, 0.963], ["O", 0.8841, 0.2997, 0.74], ["O", 0.8288, 0.6303, 0.9667], ["O", 0.6747, 0.8594, 0.9634], ["Ca", 0.9619, 0.675, 0.7078], ["O", 0.9182, 0.0274, 0.7288], ["Be", 0.3305, 0.4901, 0.5769], ["O", 0.8536, 0.8132, 0.6092], ["O", 0.6695, 0.3299, 0.9096], ["Ca", 0.0611, 0.4384, 0.711], ["Be", 0.5858, 0.9572, 0.9087], ["Ca", 0.0194, 0.1202, 0.6915], ["Be", 0.1328, 0.1709, 0.5775], ["Be", 0.9033, 0.702, 0.6215], ["O", 0.4597, 0.4572, 0.9635], ["Ca", 0.1105, 0.8479, 0.8959], ["O", 0.4667, 0.4837, 0.5662], ["O", 0.3346, 0.7384, 0.621], ["Ca", 0.9307, 0.9917, 0.8603], ["O", 0.5958, 0.2977, 0.6122], ["O", 0.4282, 0.3777, 0.6439], ["Ca", 0.6737, 0.6439, 0.5852], ["Be", 0.2411, 0.0255, 0.9509], ["O", 0.6647, 0.646, 0.9088], ["O", 0.811, 0.9081, 0.6521], ["O", 0.0191, 0.6343, 0.873], ["Ca", 0.17, 0.2996, 0.6323], ["O", 0.9064, 0.8581, 0.8949], ["Ca", 0.1608, 0.6761, 0.59], ["Be", 0.8482, 0.3458, 0.6766], ["Ca", 0.7482, 0.1071, 0.6511], ["O", 0.1779, 0.3185, 0.7109], ["O", 0.2411, 0.1704, 0.7954], ["O", 0.5998, 0.6566, 0.6287], ["Be", 0.2498, 0.1562, 0.8673], ["Be", 0.445, 0.5223, 0.6341], ["Ca", 0.6019, 0.1253, 0.5919], ["O", 0.065, 0.7664, 0.6196], ["O", 0.665, 0.8192, 0.5659], ["Be", 0.6837, 0.9804, 0.8684], ["O", 0.8952, 0.2364, 0.6852], ["O", 0.8179, 0.5474, 0.6054], ["O", 0.8179, 0.1528, 0.9676], ["Be", 0.2806, 0.5738, 0.6257], ["O", 0.7046, 0.2815, 0.6639], ["O", 0.1742, 0.3225, 0.9645], ["Be", 0.861, 0.5433, 0.5726], ["Ca", 0.7112, 0.2532, 0.9473], ["Ca", 0.1528, 0.4857, 0.9392], ["O", 0.319, 0.6622, 0.9644], ["Ca", 0.2134, 0.8757, 0.7455], ["Be", 0.3524, 0.8852, 0.627], ["O", 0.2949, 0.9708, 0.7846], ["Be", 0.3763, 0.1421, 0.7223], ["Ca", 0.9915, 0.3393, 0.5894], ["O", 0.1416, 0.18, 0.8526], ["O", 0.9839, 0.5119, 0.5665], ["Be", 0.6809, 0.0065, 0.9559], ["O", 0.2248, 0.5523, 0.864], ["O", 0.2831, 0.0044, 0.9236], ["O", 0.1132, 0.4885, 0.6217], ["O", 0.9938, 0.8231, 0.7395]]}, "definitions": "The barrier for holes is the channel's valence edge less the insulator's, and that for electrons is the insulator's conduction edge less the channel's. By our own rule, the glass's valence edge passes over one filled level for every 20 anions, which in oxides usually puts it 0.2 to 0.7 eV under the highest, and with nitrogen can put it further. Its conduction edge passes over up to as many empty levels that are spread over fewer than ten atoms.", "run_times": ["r²SCAN and HSE06 on the channel's crystal (4 atoms): 11 s on 16 vCPUs (Intel Xeon).", "melt, quench and vibrations of the glass with PET-MAD, 6 runs (126 atoms): 2,873 to 4,434 s each on 4 vCPUs (AMD EPYC).", "r²SCAN relaxation of the glass in the DFT code, 6 runs (126 atoms): 297 to 685 s each on 16 vCPUs (Intel Xeon).", "levels of the glass in the DFT code, once with HSE06 and twice with dielectric-dependent PBE0, 6 runs (126 atoms): 255 to 727 s each on 16 vCPUs (Intel Xeon).", "melt and quench of the insulator on the channel with PET-MAD, 10 runs (307 atoms): 1,385 to 1,849 s each on 16 vCPUs (AMD EPYC).", "r²SCAN relaxation of the stack in the DFT code, 10 runs (397 atoms): 502 to 1,401 s each on 16 vCPUs (Intel Xeon)."]}